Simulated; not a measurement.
{"material": "amorphous P₀.₆Ti₀.₄O₂.₃ on 4H-SiC", "family": "amorphous insulators on GaN and silicon carbide", "design": {"channel": "4H-SiC", "host": "P", "guest": "Ti", "share": 0.4, "nitrogen": 0}, "what": "one cell of amorphous P₀.₆Ti₀.₄O₂.₃", "formula": "Ti13O76P20", "method": "Quenched from the melt with the learned potential PET-MAD, which also gave the vibrations, and relaxed with its cell in r²SCAN (our DFT code). The gap with vibrations is from one snapshot, so its difference from the gap at rest is noisy. A gap is at Γ. It passes over one filled level for every 20 anions, and up to as many empty ones that are spread over fewer than ten atoms. The optical permittivity is from r²SCAN in VASP.", "check_against_measurements": {"summary": "Barriers for holes were compared with 18 photoemission values from three groups, mostly of simple oxides on GaN. A change of insulator within one group's values was 0.63 eV off, against 1.03 eV for predicting no change, but among the metal oxides alone it was hardly better than predicting no change. Barriers for electrons failed the same check (1.6 eV off, no better than no change), and oxynitrides, the interface's own dipole and the other properties are unchecked.", "properties": {"barrier for holes": {"bar": "missed, with an error in a change of 0.63 eV, where 0.5 was allowed and predicting no change gives 1.03", "least_change_taken_as_resolved": "0.65 eV"}}, "failed": {"barrier for electrons": "an error in a change of 1.63 eV, against a bar of 0.50 and 1.60 for predicting no change"}}, "caveats": ["The hybrid's gaps of these glasses can miss those of real films by about 2 eV either way. Silica's is 9.9 eV against a measured 8.9 (Afanas'ev and Stesmans, 2000), and MgO's barriers on GaN are 2.3 eV for holes and 0.1 for electrons, against a measured 1.2 and 2.8 (Supardan and colleagues, 2019)."], "caution": "Some of these results are doubtful; see the notes after them.", "quench_ps": 14.4, "partly_crystallised": false, "density_g_cm3": 2.556, "optical_permittivity_zz": 2.97, "gap_ev": {"r2scan": 3.169, "hse06": 4.429, "dielectric_dependent_pbe0": 6.044, "dielectric_dependent_pbe0_with_vibrations": 5.869}, "cations": {"P": {"anions_around": 4.0, "median_bond_angstrom": 1.536}, "Ti": {"anions_around": 5.385, "median_bond_angstrom": 1.937}}, "largest_force_left_ev_angstrom": 0.052, "structure_from_learned_potential": {"lattice_angstrom": [[11.72, 0.0, 0.0], [0.0, 11.72, 0.0], [0.0, 0.0, 11.72]], "sites_fractional": [["O", 0.7109, 0.0617, 0.0687], ["O", 0.5188, 0.3287, 0.3691], ["O", 0.9189, 0.4997, 0.1519], ["O", 0.1601, 0.8159, 0.735], ["O", 0.7048, 0.912, 0.6864], ["O", 0.3712, 0.0069, 0.6726], ["O", 0.5921, 0.9252, 0.985], ["O", 0.9436, 0.2995, 0.4831], ["Ti", 0.1844, 0.852, 0.8906], ["O", 0.1392, 0.4119, 0.1912], ["P", 0.4857, 0.2849, 0.0219], ["O", 0.5829, 0.9491, 0.2017], ["O", 0.3772, 0.969, 0.1377], ["Ti", 0.4975, 0.7474, 0.4121], ["Ti", 0.1076, 0.2585, 0.5184], ["O", 0.6601, 0.0628, 0.427], ["P", 0.2214, 0.3587, 0.2736], ["O", 0.9427, 0.3076, 0.0675], ["O", 0.9729, 0.8241, 0.6322], ["O", 0.0302, 0.5662, 0.349], ["P", 0.7829, 0.0323, 0.4021], ["P", 0.6084, 0.8331, 0.648], ["P", 0.7355, 0.6608, 0.3372], ["O", 0.801, 0.9572, 0.2983], ["O", 0.0525, 0.2308, 0.6747], ["O", 0.9416, 0.9065, 0.0532], ["P", 0.4266, 0.9541, 0.7762], ["O", 0.6575, 0.7101, 0.6626], ["O", 0.5516, 0.6201, 0.5034], ["O", 0.1656, 0.3269, 0.3848], ["P", 0.2658, 0.673, 0.5429], ["O", 0.5082, 0.8486, 0.7368], ["O", 0.2218, 0.6335, 0.2366], ["O", 0.567, 0.8524, 0.529], ["O", 0.29, 0.2602, 0.2261], ["O", 0.7064, 0.5474, 0.2906], ["P", 0.9556, 0.965, 0.9384], ["O", 0.4412, 0.0823, 0.2989], ["O", 0.0513, 0.6309, 0.6938], ["P", 0.0779, 0.7509, 0.6571], ["O", 0.2996, 0.1997, 0.8065], ["O", 0.3201, 0.4511, 0.2997], ["O", 0.4211, 0.636, 0.319], ["Ti", 0.626, 0.3486, 0.2543], ["P", 0.0104, 0.291, 0.7815], ["P", 0.0736, 0.0557, 0.2887], ["P", 0.455, 0.9652, 0.2404], ["O", 0.7482, 0.8482, 0.1193], ["O", 0.5043, 0.0445, 0.8284], ["O", 0.4755, 0.1643, 0.5319], ["Ti", 0.1513, 0.4914, 0.7046], ["O", 0.087, 0.971, 0.9082], ["P", 0.6661, 0.6062, 0.5647], ["Ti", 0.6248, 0.0878, 0.9298], ["O", 0.2598, 0.4177, 0.8022], ["O", 0.9276, 0.0912, 0.9616], ["O", 0.1875, 0.1447, 0.0499], ["O", 0.6316, 0.7447, 0.3299], ["O", 0.4237, 0.1774, 0.0598], ["O", 0.0537, 0.7497, 0.9155], ["O", 0.361, 0.7536, 0.5169], ["O", 0.3414, 0.9008, 0.8578], ["Ti", 0.8982, 0.8523, 0.2044], ["P", 0.8789, 0.3786, 0.1572], ["O", 0.5179, 0.3666, 0.1154], ["O", 0.145, 0.4086, 0.5855], ["O", 0.0207, 0.7269, 0.1406], ["O", 0.2546, 0.584, 0.4437], ["O", 0.8875, 0.0851, 0.6917], ["O", 0.7338, 0.1187, 0.8275], ["O", 0.4278, 0.3193, 0.7069], ["P", 0.7983, 0.1794, 0.7275], ["Ti", 0.0331, 0.1838, 0.0373], ["O", 0.1999, 0.0406, 0.2551], ["O", 0.1258, 0.5824, 0.0332], ["O", 0.0668, 0.2456, 0.8882], ["O", 0.8473, 0.147, 0.3729], ["O", 0.7438, 0.336, 0.3916], ["O", 0.6318, 0.2017, 0.2498], ["O", 0.0164, 0.9343, 0.2816], ["Ti", 0.8618, 0.937, 0.6643], ["O", 0.7586, 0.6562, 0.4748], ["O", 0.8755, 0.2714, 0.7899], ["P", 0.3044, 0.5827, 0.317], ["O", 0.8367, 0.973, 0.5074], ["Ti", 0.2946, 0.1184, 0.1494], ["O", 0.4094, 0.35, 0.9292], ["O", 0.7528, 0.3648, 0.1451], ["O", 0.7268, 0.2201, 0.6348], ["O", 0.5902, 0.2402, 0.9544], ["O", 0.1486, 0.7429, 0.5398], ["Ti", 0.5422, 0.1779, 0.3895], ["P", 0.0993, 0.706, 0.0323], ["Ti", 0.0591, 0.5635, 0.2134], ["P", 0.6635, 0.941, 0.093], ["O", 0.9208, 0.3219, 0.2752], ["P", 0.8589, 0.282, 0.3886], ["O", 0.2077, 0.7884, 0.0346], ["O", 0.0678, 0.1112, 0.4056], ["O", 0.0245, 0.42, 0.7769], ["O", 0.271, 0.606, 0.6519], ["O", 0.0167, 0.1253, 0.1905], ["O", 0.4344, 0.8703, 0.3248], ["P", 0.3467, 0.3203, 0.8101], ["O", 0.2428, 0.1925, 0.5594], ["O", 0.89, 0.9165, 0.8376], ["Ti", 0.3697, 0.1726, 0.6396], ["O", 0.6997, 0.5028, 0.6222], ["O", 0.8405, 0.7254, 0.2898]]}, "structure_after_r2scan": {"lattice_angstrom": [[11.718, 0.126, -0.138], [0.126, 11.982, -0.093], [-0.138, -0.093, 11.376]], "sites_fractional": [["O", 0.711, 0.0581, 0.0666], ["O", 0.5093, 0.3051, 0.3805], ["O", 0.9153, 0.4903, 0.1406], ["O", 0.1705, 0.8074, 0.7375], ["O", 0.7071, 0.9167, 0.6795], ["O", 0.3523, 0.0031, 0.6768], ["O", 0.6006, 0.9253, 0.9676], ["O", 0.9383, 0.3072, 0.4926], ["Ti", 0.1907, 0.8513, 0.8952], ["O", 0.1397, 0.4025, 0.1761], ["P", 0.4776, 0.2749, 0.0255], ["O", 0.581, 0.9405, 0.1895], ["O", 0.3707, 0.9637, 0.1294], ["Ti", 0.5039, 0.7355, 0.4063], ["Ti", 0.1048, 0.259, 0.5151], ["O", 0.6633, 0.0567, 0.4305], ["P", 0.2207, 0.3533, 0.2672], ["O", 0.9094, 0.2958, 0.0688], ["O", 0.9815, 0.8291, 0.6299], ["O", 0.0354, 0.562, 0.34], ["P", 0.7869, 0.0387, 0.3994], ["P", 0.6081, 0.839, 0.649], ["P", 0.7586, 0.6796, 0.3529], ["O", 0.8052, 0.9758, 0.2849], ["O", 0.057, 0.235, 0.6774], ["O", 0.9519, 0.9198, 0.0563], ["P", 0.4212, 0.958, 0.78], ["O", 0.6539, 0.7189, 0.6774], ["O", 0.5725, 0.6203, 0.5029], ["O", 0.1596, 0.3258, 0.3776], ["P", 0.2708, 0.6659, 0.5426], ["O", 0.5092, 0.8605, 0.7384], ["O", 0.2234, 0.619, 0.2237], ["O", 0.5635, 0.8479, 0.5252], ["O", 0.2922, 0.2541, 0.2256], ["O", 0.7584, 0.5635, 0.3125], ["P", 0.9634, 0.9703, 0.9362], ["O", 0.4414, 0.064, 0.3013], ["O", 0.0506, 0.6347, 0.6876], ["P", 0.0833, 0.7505, 0.6545], ["O", 0.2878, 0.2013, 0.8082], ["O", 0.3191, 0.442, 0.2972], ["O", 0.4237, 0.6213, 0.3156], ["Ti", 0.6143, 0.3279, 0.263], ["P", 0.0069, 0.3002, 0.7801], ["P", 0.0745, 0.0628, 0.2937], ["P", 0.4541, 0.9525, 0.2326], ["O", 0.7568, 0.8498, 0.1118], ["O", 0.4961, 0.0539, 0.8256], ["O", 0.4779, 0.1434, 0.5459], ["Ti", 0.1454, 0.4932, 0.7016], ["O", 0.0929, 0.971, 0.9025], ["P", 0.6842, 0.6218, 0.5766], ["Ti", 0.6268, 0.0899, 0.9238], ["O", 0.2522, 0.4164, 0.8038], ["O", 0.9344, 0.0955, 0.9533], ["O", 0.1793, 0.1417, 0.0503], ["O", 0.641, 0.742, 0.3284], ["O", 0.4199, 0.1673, 0.056], ["O", 0.0486, 0.76, 0.9114], ["O", 0.3691, 0.7387, 0.5183], ["O", 0.3462, 0.9035, 0.8687], ["Ti", 0.9055, 0.8627, 0.2064], ["P", 0.8617, 0.3799, 0.1597], ["O", 0.5041, 0.3531, 0.1266], ["O", 0.1426, 0.4089, 0.5813], ["O", 0.0155, 0.7281, 0.1393], ["O", 0.2556, 0.5796, 0.439], ["O", 0.8914, 0.0858, 0.6908], ["O", 0.7321, 0.127, 0.8203], ["O", 0.4189, 0.3115, 0.7084], ["P", 0.8003, 0.1801, 0.7191], ["Ti", 0.0252, 0.193, 0.0395], ["O", 0.2009, 0.0469, 0.2632], ["O", 0.1127, 0.5858, 0.0194], ["O", 0.0605, 0.2647, 0.8967], ["O", 0.8436, 0.1551, 0.3819], ["O", 0.7336, 0.3376, 0.3985], ["O", 0.6293, 0.1879, 0.2518], ["O", 0.0216, 0.9438, 0.2891], ["Ti", 0.8658, 0.9389, 0.662], ["O", 0.7711, 0.6896, 0.4965], ["O", 0.8736, 0.2742, 0.783], ["P", 0.3058, 0.5723, 0.3109], ["O", 0.8473, 0.9743, 0.5004], ["Ti", 0.2917, 0.1131, 0.1479], ["O", 0.4009, 0.344, 0.9343], ["O", 0.7338, 0.3794, 0.1573], ["O", 0.7303, 0.2165, 0.6191], ["O", 0.5854, 0.2369, 0.9585], ["O", 0.1551, 0.74, 0.5361], ["Ti", 0.5358, 0.1592, 0.4004], ["P", 0.0915, 0.7083, 0.0279], ["Ti", 0.0567, 0.5554, 0.1997], ["P", 0.6674, 0.9378, 0.0839], ["O", 0.9096, 0.3276, 0.2809], ["P", 0.8511, 0.2875, 0.3965], ["O", 0.2048, 0.781, 0.0387], ["O", 0.0661, 0.12, 0.4142], ["O", 0.0158, 0.426, 0.7699], ["O", 0.2718, 0.5999, 0.6536], ["O", 0.0138, 0.1317, 0.1959], ["O", 0.4374, 0.8535, 0.3104], ["P", 0.3365, 0.3178, 0.8112], ["O", 0.2432, 0.1935, 0.5533], ["O", 0.8915, 0.9211, 0.8358], ["Ti", 0.3629, 0.165, 0.645], ["O", 0.7306, 0.5234, 0.6332], ["O", 0.8545, 0.7557, 0.3109]]}, "notes_on_the_results": {"known_limit": "Against 12 measured cases on GaN and SiC, ten of this method's conduction edges were within about 0.8 eV, as often high as low. MgO's was about 3 eV too low, and that of an oxide of Al and Ti 1.5 eV too high. So a change in the barrier for electrons between insulators was no better than predicting none. "}, "run_times": ["r²SCAN and HSE06 on the channel's crystal in our DFT code (8 atoms): 8 s on 16 vCPUs (Intel Xeon).", "melt, quench and vibrations of the glass with PET-MAD, 6 runs (109 atoms): 1,399 to 1,584 s each on 4 vCPUs (AMD EPYC, Intel Xeon).", "r²SCAN relaxation of the glass in our DFT code, 6 runs (109 atoms): 301 to 1,093 s each on 16 vCPUs (AMD EPYC, Intel Xeon).", "levels of the glass in our DFT code, once with HSE06 and twice with dielectric-dependent PBE0, 6 runs (109 atoms): 375 to 1,435 s each on 16 vCPUs (AMD EPYC, Intel Xeon).", "melt and quench of the insulator on the channel with PET-MAD, 10 runs (279 atoms): 791 to 1,833 s each on 16 vCPUs (AMD EPYC, Intel Xeon).", "r²SCAN relaxation of the stack in our DFT code, 10 runs (375 atoms): 263 to 806 s each on 16 vCPUs (AMD EPYC, Intel Xeon)."]}